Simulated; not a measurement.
{"formula": "YPdSn", "space_group": "Pnma", "property": "Bader charges", "method": {"name": "r²SCAN, with Bader's analysis of the density", "program": "our DFT code", "known_error": "In our tests on over 100 crystals, our DFT code's and VASP's mean charges of an element differed by 0.01 e in the median, and by about 0.3 e at most, in perchlorates, where our DFT code's match a calculation with all the electrons."}, "notes": ["A Bader charge is not an oxidation state: in a salt it's usually smaller, and in an alloy it also counts how the atoms share the space.", "Our own script averages the atoms' charges, and gives any maximum of the density on a bond between two like atoms of a non-metal or metalloid to those atoms.", "Electrons between the atoms, as in an electride, count as an atom's unless the density has a maximum there.", "The values leave out spin–orbit coupling."], "values": {"mean_charges_e": {"Y": 1.71, "Pd": -1.24, "Sn": -0.47}, "mean_basin_volumes_Å3": {"Y": 16.2, "Pd": 24.4, "Sn": 25.5}}, "structure": {"cell": {"a": 7.228, "b": 4.617, "c": 7.933}, "sites": [["Y", "4c", 0.0087, 0.25, 0.2071], ["Pd", "4c", 0.2985, 0.25, 0.9167], ["Sn", "4c", 0.1959, 0.25, 0.5883]], "relaxed_in": "r²SCAN", "starting_structure": "a calculated one from the Materials Project"}, "ground_state": {"method": "r²SCAN", "program": "our DFT code", "energy_above_hull_meV_per_atom": 0, "magnetic_order": "none"}, "run_times": {"this_property": ["Our DFT code, r²SCAN single point with Bader charges (12 atoms, 320 k-points): 35 s on 4 vCPUs (AMD EPYC)."]}}